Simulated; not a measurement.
{"formula": "ScN", "space_group": "Fm-3m", "property": "Seebeck coefficient against doping and temperature", "of": {"carriers": "electrons"}, "method": {"name": "Boltzmann equation at a constant relaxation time, on r²SCAN's bands with spin–orbit coupling", "program": "The DFT code and BoltzTraP2 26.3.1", "known_error": "In our tests on 18 doped crystals with gaps under 1 eV in r²SCAN, it missed 76 measured coefficients by 24 μV/K in the median, and nine in ten by under 100."}, "notes": ["BoltzTraP2 interpolated the bands from 174 k-points that symmetry leaves distinct, and misses further points near the edges by about 1 meV.", "The undoped values hang on the gap, and the coefficient above all on the assumption that electrons and holes have the same relaxation time. At 300 K they hold only for a perfect crystal, since a real one's defects can outnumber so few carriers.", "Each mass is that of one parabolic band with as many electrons and the same conductivity or Seebeck coefficient. Those are of the electrons alone, and count the undoped crystal's own among them.", "While one sign of carrier conducts, the coefficient depends on how the relaxation time changes with energy, and not on its length. The second set of values has scattering in proportion to the density of states, which in doped crystals missed measurements by more, nearly always falling short, and sometimes had the wrong sign.", "The highest power factor is sought among the dopings of 10¹⁷ to 10²¹ per cm³ that give the coefficient the carriers' own sign, and leave the Fermi level within 0.5 eV of the gap.", "Doping only moves the Fermi level in the static crystal's bands, which is crude at 10²¹ per cm³. Phonon drag and polarons are left out, and whether the crystal can be so doped or so heated isn't calculated."], "caution": "Some of these results are doubtful; see the notes after them.", "structure": {"cell": {"a": 4.498}, "sites": [["Sc", "4a", 0, 0, 0], ["N", "4b", 0.5, 0.5, 0.5]], "relaxed_in": "r²SCAN", "starting_structure": "a measured one from the Crystallography Open Database"}, "values": {"net_doping_per_cm3": [1e+18, 1e+19, 1e+20, 1e+21], "seebeck_coefficient_microvolt_per_K": {"300 K": [-451, -259, -96, -24], "600 K": [-181, -315, -164, -49], "900 K": [-94, -174, -205, -73]}, "seebeck_coefficient_with_scattering_by_density_of_states_microvolt_per_K": {"300 K": [-400, -211, -63, -10], "600 K": [-218, -274, -119, -22], "900 K": [-140, -185, -156, -35]}, "conductivity_over_relaxation_time_1e18_per_ohm_m_s": {"300 K": [0.11, 1.1, 11, 81], "600 K": [0.44, 1.1, 10, 80], "900 K": [2.1, 2.4, 9.8, 79]}, "undoped_seebeck_coefficient_microvolt_per_K": {"300 K": -207, "600 K": -113, "900 K": -84}, "undoped_seebeck_coefficient_with_scattering_by_density_of_states_microvolt_per_K": {"300 K": -277, "600 K": -172, "900 K": -133}, "undoped_conductivity_over_relaxation_time_1e18_per_ohm_m_s": {"300 K": 0.0064, "600 K": 0.41, "900 K": 2.1}, "undoped_carriers_of_each_sign_per_cm3": {"300 K": 3.6e+16, "600 K": 2.4e+18, "900 K": 1.3e+19}, "fermi_level_above_the_conduction_band_bottom_eV": {"300 K": [-0.07, -0.01, 0.1, 0.42], "600 K": [-0.14, -0.07, 0.07, 0.42], "900 K": [-0.14, -0.12, 0.04, 0.4]}, "conductivity_mass_in_electron_masses": {"300 K": [0.25, 0.25, 0.27, 0.35], "600 K": [0.27, 0.27, 0.28, 0.35], "900 K": [0.28, 0.28, 0.29, 0.36]}, "seebeck_mass_in_electron_masses": {"300 K": [0.73, 0.73, 0.74, 0.81], "600 K": [0.74, 0.74, 0.75, 0.82], "900 K": [0.76, 0.76, 0.77, 0.83]}, "highest_power_factor_over_relaxation_time_1e10_W_per_m_K2_s": {"300 K": 10, "600 K": 28, "900 K": 49}, "doping_at_that_power_factor_per_cm3": {"300 K": 5e+19, "600 K": 1e+20, "900 K": 3e+20}, "seebeck_coefficient_at_that_power_factor_microvolt_per_K": {"300 K": -135, "600 K": -138, "900 K": -135}, "gap_of_these_bands_eV": 0.32}, "ground_state": {"method": "r²SCAN", "program": "dft", "energy_above_hull_meV_per_atom": 0, "magnetic_order": "none"}, "notes_on_the_results": {"notes": ["The undoped crystal's own electrons and holes change the coefficient by 10 μV/K or more up to 10¹⁹ per cm³ at 600 K and up to 10¹⁹ at 900 K, and the second set's often at heavier doping and lower temperature too. Those values hang on the gap, and on giving electrons and holes the same relaxation time. r²SCAN usually makes a gap too narrow. HSE06 gives these bands a gap of 0.91 eV.", "The bands have a gap of 0.32 eV, against a gap of 0.33 eV without spin–orbit coupling.", "Within 0.3 eV of their bottom, the conduction bands have minima at X (3 valleys). Valleys with a barrier of under 15 meV between them count as one.", "The remaining notes are on the crystal's structure and ground state.", "In r²SCAN, a gap as narrow as this crystal's is often half the real one, or less."]}, "run_times": {"this_property": ["r²SCAN+SOC single point with band energies, 4 runs (2 atoms, 9×9×9 k-mesh): from 2 s (bands at 11 k-points) to 6 s (bands at 77 k-points) on 4 vCPUs, summing to 17 s.", "BoltzTraP2, band interpolation and Boltzmann transport (2 atoms, 4 bands, 174 irreducible k-points): 31 s on 4 vCPUs (AMD EPYC).", "BoltzTraP2, band interpolation and search for valleys (2 atoms, 4 bands, 174 irreducible k-points): 35 s on 4 vCPUs (AMD EPYC).", "Together these used 5.5 vCPU-minutes."]}}